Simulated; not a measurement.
{"formula": "Sc2Mg2Ag2AuZn", "space_group": "P-4m2", "property": "optical response and colour of a metal", "method": {"name": "r²SCAN", "program": "dft", "known_error": "In our tests on 21 metals, its reflectance near 633 nm missed the measured one by 4 percentage points in the median, but by 19 to 28 in copper, TiN and AuAl₂, and in an earlier test by 38 in VN."}, "notes": ["The spectrum is that of independent particles, without local fields or spin–orbit coupling. The free electrons' damping isn't calculated, but taken as 0.1 eV. The transitions between bands are smeared by 0.1 eV, and their lifetimes, which would smooth peaks and dips, are left out.", "A reflectance is a flat surface's at normal incidence, and the colour is that of its mirror reflection in daylight. They and ε are means over polarisations. The film is free-standing and has that mean ε, and the sunlight is AM1.5G. The sphere is far smaller than the wavelength, and a value for a range is a mean over photon energy.", "r²SCAN puts the filled d bands of Ag too high, so any transitions from them begin too low, in a true metal by some tenths of an eV.", "The lowest plasmon is taken as the first energy at which ε₁ rises through zero with an ε₂ under 2, or under 5 if that zero is sharp. The strongest peak of energy loss can lie far higher. Over 8 eV ε₁ often grazes zero, so the plasmon can be many eV wide, and another zero could have counted. Its energy hasn't been tested against measurement."], "structure": {"cell": {"a": 4.701, "c": 6.661}, "sites": [["Sc", "2g", 0, 0.5, 0.249], ["Mg", "2g", 0, 0.5, 0.7487], ["Ag", "1a", 0, 0, 0], ["Ag", "1c", 0.5, 0.5, 0.5], ["Au", "1b", 0.5, 0.5, 0], ["Zn", "1d", 0, 0, 0.5]], "relaxed_in": "r²SCAN", "starting_structure": "a calculated one from the Open Quantum Materials Database"}, "values": {"unscreened_plasma_energy_of_free_electrons_eV": 5.06, "polarisation_of_plasmon_and_onset": "none, as they are those of the mean ε", "lowest_plasmon_eV": 11.62, "interband_onset_eV": null, "reflectance_percent": {"450 nm": 39, "550 nm": 47, "633 nm": 57, "650 nm": 60}, "permittivity_at_633_nm": {"ε1": -5.5, "ε2": 8.3}, "interband_ε2": {"0.5 eV": 87, "0.75 eV": 49, "1 eV": 27, "1.25 eV": 18, "1.5 eV": 9.8, "2 eV": 7.9, "3 eV": 9.1, "5 eV": 8.5}, "plasmonic_quality_−ε1/ε2_at_633_nm": 0.67, "colour_CIELAB": {"L*": 75, "a*": 5, "b*": 9, "C*": 11}, "sunlight_absorbed_by_an_opaque_piece_percent": 35, "daylight_through_a_10_nm_film_percent": 45, "width_of_hyperbolic_range_eV": 0.0, "absorption_of_a_small_sphere_in_water_um2_per_um3": {"400 to 700 nm": 28, "700 to 1350 nm": 5.2}, "mean_interband_ε2_from_800_to_2500_nm": 35}, "ground_state": {"method": "r²SCAN", "program": "dft", "energy_above_hull_meV_per_atom": 15, "magnetic_order": "none"}, "notes_on_the_results": {"notes": ["The free electrons' plasma energy is 5.06 eV (5.1 across c and 5.0 along c). The mean ε₁ first rises through zero at 2.67 eV, but with an ε₂ of 8.2 that is too damped to count as a plasmon. The lowest zero that is sharp, or has little loss, is the plasmon at 11.62 eV.", "Up to 8 eV, the mean ε₂ of the transitions between bands has a local peak of 8.9 at 5.2 eV. It is already over 1 at 0.3 eV, the lowest energy that is looked at, so no onset is given. A clear window, in which it stays under 1 just above the plasmon, is looked for only where the plasmon lies under 5 eV.", "The absorption of a small sphere of it in water has no strong, clear peak between 0.5 and 5 eV. The sphere's plasmon needs ε₁ near −3.5 and a small ε₂.", "From 2.86 eV to 3.02 eV, ε₁ is negative for one polarisation and positive for another, and that is the widest of several such stretches. But to count as hyperbolic it has to be larger in size than ε₂ in both, and no such range is 0.05 eV wide. Within that stretch it comes nearest at 2.97 eV, where ε is −0.38 + 9.1i across c and 0.37 + 9.2i along c."]}, "run_times": {"this_property": ["r²SCAN single point with independent-particle optics (8 atoms, 392 k-points, 196-point k-mesh for the optics, 112 bands, k·p interpolation between the k-points): 63 s on 4 vCPUs (AMD EPYC)."]}}